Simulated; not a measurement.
{"material": "amorphous Co₃₉B₂₃Fe₂₁Zr₁₇", "nominal_atomic_percent": {"B": 23.0, "Co": 39.0, "Fe": 21.0, "Zr": 17.0}, "how_its_cells_were_made": "The learned potential PET-OMat-S 1.0 cooled 4 melts of about 100 atoms (starting temperature 3100 to 3300 K) at 87 to 92 K/ps, with its pressure corrected to DFT's, to 45% of their starting temperature, and then to 300 K in a few ps. VASP, in r²SCAN at one k-point, with collinear spin from a ferromagnetic start, then relaxed each glass's atoms and volume at 0 K. So fast a quench leaves more disorder than a real glass has, and the composition may really crystallise or unmix.", "cell": "Number 4 of 4. One cell's values scatter about the glass's.", "atoms_in_the_cell": {"B": 23, "Co": 39, "Fe": 21, "Zr": 17}, "structure": {"method": "A learned potential's quench, relaxed in r²SCAN by VASP.", "cubic_cell_side_angstrom": 10.519, "positions_angstrom": {"B": [[10.27, 6.78, 6.22], [7.84, 1.42, 1.48], [7.18, 4.94, 7.17], [9.91, 5.16, 5.6], [9.93, 9.52, 0.77], [3.48, 7.27, 2.04], [6.78, 3.01, 4.71], [5.07, 9.61, 7.55], [7.88, 8.39, 9.03], [7.71, 1.07, 10.19], [2.88, 6.33, 8.19], [10.15, 6.03, 2.34], [4.07, 7.12, 4.82], [1.02, 2.02, 4.22], [4.65, 3.02, 8.2], [4.35, 0.19, 5.98], [0.75, 8.49, 1.16], [3.01, 6.52, 3.58], [4.81, 10.09, 4.38], [7.7, 5.17, 10.24], [1.92, 9.39, 5.59], [4.55, 6.18, 1.03], [6.85, 5.29, 2.7]], "Co": [[6.54, 1.16, 3.11], [7.86, 3.12, 0.21], [9.19, 7.91, 7.58], [4.89, 6.24, 9.59], [5.86, 8.4, 9.31], [8.22, 3.81, 6.02], [1.34, 7.13, 2.48], [2.93, 2.03, 8.56], [3.08, 5.23, 2.04], [5.73, 2.4, 1.03], [1.13, 9.41, 9.97], [3.65, 5.18, 5.07], [5.23, 1.59, 4.9], [1.24, 5.28, 8.96], [5.0, 1.19, 7.46], [7.98, 9.34, 0.24], [1.0, 3.22, 7.9], [7.79, 6.85, 3.41], [9.65, 0.93, 0.22], [3.73, 8.2, 8.35], [0.86, 4.88, 1.03], [0.99, 0.84, 8.86], [5.18, 6.48, 2.99], [8.52, 10.38, 6.89], [8.56, 5.19, 1.52], [3.42, 4.51, 7.83], [6.92, 8.37, 7.1], [10.17, 6.65, 4.24], [2.63, 9.14, 1.37], [6.1, 2.02, 9.28], [3.68, 8.62, 3.49], [2.84, 0.39, 4.68], [4.86, 8.29, 0.91], [6.46, 5.11, 4.71], [0.05, 3.26, 5.75], [6.18, 0.17, 0.67], [6.06, 4.8, 0.96], [9.4, 8.06, 2.18], [8.84, 10.44, 2.38]], "Fe": [[0.96, 2.84, 10.18], [6.86, 10.42, 8.55], [7.34, 3.28, 2.63], [9.7, 4.38, 9.92], [5.62, 3.65, 6.43], [1.47, 5.36, 6.55], [6.07, 7.8, 4.93], [7.46, 6.39, 8.58], [3.84, 8.77, 5.93], [1.78, 7.39, 5.04], [6.19, 4.35, 8.94], [2.16, 2.5, 2.5], [7.09, 1.76, 6.56], [6.97, 7.04, 0.72], [8.8, 4.61, 3.88], [9.51, 9.85, 8.94], [2.84, 10.44, 7.35], [1.73, 0.87, 0.73], [8.06, 6.38, 5.93], [9.59, 5.3, 7.68], [6.4, 10.11, 5.74]], "Zr": [[8.95, 2.34, 8.34], [0.46, 0.69, 6.34], [6.59, 9.08, 2.76], [5.07, 6.35, 6.95], [9.73, 7.08, 10.23], [1.19, 8.16, 7.65], [0.87, 10.1, 3.18], [10.06, 2.74, 2.0], [9.02, 8.77, 4.99], [3.58, 3.66, 0.03], [2.41, 6.95, 10.46], [4.7, 3.64, 3.3], [4.03, 0.61, 2.3], [8.8, 1.47, 4.47], [3.0, 2.65, 5.95], [1.29, 4.61, 3.86], [4.01, 10.44, 9.78]]}}, "density": {"method": "The volume that VASP's r²SCAN gave after the learned potential's quench.", "known_error": "Against 31 measured amorphous metals it was 3% high on average, and its root-mean-square error in a change was 9%.", "g_per_cm3": 7.52}}